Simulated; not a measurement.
{"material": "amorphous Zr₂Al₂O₇", "defect": "Nb in place of Zr", "method": "These results are calculated by density functional theory, in the hybrid HSE06 unless a key names another functional. The film is modelled by 6 periodic cells, with no surface, which were chosen from 8 for a low energy and a wide gap. First the learned potential PET-MAD-S 1.6 quenched them from the melt at about 60 K/ps, with springs to keep hot anions from pairing. r²SCAN then aged each by keeping whichever of over 100 local disturbances lowered it, and r²SCAN+rVV10 relaxed it to zero stress. Plain r²SCAN then relaxed its atoms once more. Each site is a random Zr atom of a cell. The film only relaxes about the defect, and isn't melted or annealed with it, so an impurity that was there during growth may be bonded otherwise. Our plane-wave PAW DFT code relaxed each charge at fixed volume and spin, first in r²SCAN (500 eV) from distorted starts and from the neighbouring charges' structures, and then in HSE06 (450 eV) from the best of those, at Γ. Spin–orbit coupling and zero-point motion are left out. Charged cells have Kumagai and Oba's correction, and vertical levels that of Gake et al., both in our own code, with the film's dielectric constants from perturbation theory in r²SCAN, at Γ in one to three of its cells.", "known_error": "In our tests, mostly on vacancies, H and main-group guests in oxides and nitrides, a site's thermodynamic level in HSE06 moved by 0.05 eV in VASP at the same structures (root mean square), by 0.2 in a cell four times as large, and by 0.2 with 60% more starts, which moved a mean of six sites by 0.1. Most hardly moved, and a few by 1 eV or more. Those starts moved HSE06's vertical levels by 0.4 eV, and formation energies in both HSE06 and r²SCAN by 0.2, apart from two sites in Si₃N₄. Where we compared them, HSE06's gaps of such cells lay from about 1.5 eV under measured ones (SiO₂ and AlN) to about 1 over (Nb₂O₅), so whether a level near an edge is in a real film's gap isn't settled.", "check_against_measurements": "In HSE06, eleven vertical levels in amorphous oxides were 0.9 eV from measured absorption, photoemission and detrapping energies (root mean square), which misses our bar of 0.6, though an absorption also has the attraction that these leave out. The error in a change was 1.2 eV, against 2.1 for predicting none. HSE06's thermodynamic levels in two silicate glasses failed against redox potentials in melts: under 80% of pairs were in order, and changes were worse than predicting none. A melt compensates each charge and these cells don't, and the errors follow the defect's charge, by about 1 eV for each unit.", "definitions": "A level is the Fermi level at which two relaxed charges are equal in energy, whatever barrier lies between them. A vertical level keeps the atoms of its first charge, and has no attraction between electron and hole. Each method's edges are its own highest filled and lowest empty levels of the same cell with nothing added. They can be tail states, and they and the film's own traps can lie on the miscoordinated atoms that a fast quench leaves. U is the level at which a charge gains an electron less that at which it loses one. It is given only at sites where every carrier is on or beside the defect, and the spin on the Nb changes in both steps with no bond between anions made or broken, so its mean needn't be the difference of the mean levels. A carrier counts as spread if under about half of it lies in a sphere of 15 atoms' volume. So small a cell can't hold a shallow, hydrogen-like state. A state with no unpaired electron is spin-restricted. Each method has its own state of each charge, which is the lowest that it found, except that one with a spread carrier has to be 0.7 eV lower to count, and one with a carrier trapped elsewhere 0.5 eV. Charges that weren't tried can be lower, as the film itself can trap further carriers. A bond is any contact within 0.45 Å of the covalent radii's sum that no third atom bridges at over 80°. Formation energies have the Fermi level at the method's own valence edge, and exchange atoms with bcc Nb and ω-Zr. They leave out what the glass itself gained, where undoing the defect shows a gain. If the Nb held all the change, its formal valence would be the charge plus 4. An atom's spin or share is that in its Voronoi cell.", "charges_tried": ["+1", "0", "−1"], "site": "2 of 6", "place_angstrom": [10.49, 2.47, 1.46], "bonds_of_the_Zr_that_was_there_in_r2scan": "O at 2.05, O at 2.07, O at 2.09, O at 2.11, O at 2.14, O at 2.21, O at 2.73, O at 2.78 Å", "the_host_cells_atoms_by_number_of_bonds_in_r2scan": {"Al": {"4": 7, "5": 10, "6": 3}, "O": {"2": 1, "3": 44, "4": 24, "5": 1}, "Zr": {"5": 1, "6": 4, "7": 10, "8": 5}}, "structure_before_relaxing_made_from_the_r2scan_host": {"lattice_angstrom": [[10.906, -0.056, -0.169], [-0.057, 10.584, 0.031], [-0.17, 0.031, 10.558]], "positions_angstrom": {"Al1": [3.55, 3.93, 9.39], "Al2": [6.1, 5.06, 1.66], "Al3": [6.37, 8.73, 8.16], "Al4": [2.34, 6.41, 5.36], "Al5": [7.37, 2.56, -0.12], "Al6": [3.26, 8.27, 7.89], "Al7": [9.19, 10.02, 7.3], "Al8": [7.34, 7.09, 10.39], "Al9": [6.21, 3.18, 7.43], "Al10": [3.85, 9.82, 2.45], "Al11": [1.69, 1.82, 9.35], "Al12": [5.55, 7.2, 3.31], "Al13": [10.15, 10.46, 10.35], "Al14": [8.52, 5.2, 7.94], "Al15": [10.39, 1.71, 5.35], "Al16": [9.75, 10.48, 2.83], "Al17": [2.32, 9.44, 0.17], "Al18": [3.51, 9.02, 5.2], "Al19": [0.51, 7.87, 9.12], "Al20": [1.7, 11.08, 6.83], "O21": [8.63, 7.05, 11.61], "O22": [9.28, 9.27, 5.56], "O23": [7.06, 4.76, 7.01], "O24": [3.32, 0.02, 4.25], "O25": [10.43, 8.75, 7.73], "O26": [4.67, 5.93, 2.3], "O27": [8.99, 6.41, 6.73], "O28": [6.18, 1.02, -0.25], "O29": [7.41, 1.8, 1.68], "O30": [6.36, 7.21, 7.3], "O31": [5.49, 0.22, 2.3], "O32": [6.04, 6.27, 0.26], "O33": [1.94, 3.55, 8.69], "O34": [9.99, 4.17, 8.03], "O35": [9.24, 3.93, 2.27], "O36": [2.39, 9.46, 6.8], "O37": [4.09, 9.04, 0.71], "O38": [6.7, 1.2, 4.71], "O39": [6.93, 7.88, 4.49], "O40": [4.21, 8.38, 3.57], "O41": [0.64, 4.02, 0.69], "O42": [9.15, 10.62, 1.08], "O43": [0.5, 9.16, -0.08], "O44": [4.7, 9.33, 8.39], "O45": [0.96, 0.86, 5.25], "O46": [6.14, 3.69, 0.49], "O47": [4.06, 6.75, 8.67], "O48": [0.84, 3.34, 3.15], "O49": [7.54, 2.78, 8.6], "O50": [1.65, 8.02, 4.74], "O51": [10.92, 3.38, 5.59], "O52": [9.26, 1.2, 6.61], "O53": [9.32, 6.59, 4.29], "O54": [0.67, 1.4, 7.9], "O55": [0.88, 6.72, 7.64], "O56": [3.35, 5.02, 0.09], "O57": [2.49, 0.24, 9.57], "O58": [-0.05, 6.53, 10.08], "O59": [3.41, 3.38, 2.35], "O60": [6.54, 8.3, 1.95], "O61": [11.32, 0.77, 2.28], "O62": [11.07, 1.51, 10.19], "O63": [7.11, 5.95, 2.95], "O64": [2.27, 8.2, 9.41], "O65": [4.89, 4.11, 8.3], "O66": [5.38, 5.88, 4.95], "O67": [2.07, 9.42, 2.02], "O68": [2.35, 6.92, 1.37], "O69": [2.64, 5.55, 3.83], "O70": [3.66, 2.33, 10.12], "O71": [8.97, 2.99, 10.47], "O72": [9.2, 0.17, 8.93], "O73": [9.46, 1.5, 3.8], "O74": [3.62, 7.45, 6.23], "O75": [7.02, 8.71, 9.83], "O76": [3.27, 2.56, 4.76], "O77": [5.43, 3.31, 5.74], "O78": [3.28, 1.29, 7.22], "O79": [8.42, 4.11, 4.71], "O80": [0.2, 5.95, 2.46], "O81": [8.19, 5.76, 9.53], "O82": [10.3, 8.76, 2.85], "O83": [5.84, 3.52, 2.98], "O84": [8.05, 9.89, 3.18], "O85": [5.15, 9.82, 5.7], "O86": [5.7, 1.45, 7.48], "O87": [7.44, 9.72, 7.21], "O88": [2.92, 5.02, 6.4], "O89": [0.59, 5.84, 5.43], "O90": [3.26, 0.96, 1.84], "Zr91": [4.24, 4.26, 4.19], "Zr92": [4.08, 6.97, 0.2], "Zr93": [8.42, 7.77, 2.87], "Zr94": [4.92, 5.83, 7.11], "Zr95": [7.63, 2.58, 3.56], "Zr96": [2.12, 1.52, 3.42], "Zr97": [1.18, 7.86, 2.78], "Zr98": [7.51, 5.91, 5.24], "Zr99": [4.69, 1.32, 5.65], "Zr100": [6.97, 10.15, 1.22], "Zr101": [7.13, 9.82, 5.18], "Zr102": [10.48, 7.59, 5.98], "Zr103": [9.57, 2.16, 8.51], "Zr104": [4.47, 0.68, 8.89], "Zr105": [0.96, 4.65, 7.22], "Zr106": [4.93, 2.12, 1.46], "Zr107": [10.36, 4.63, 3.93], "Zr108": [2.13, 4.92, 1.82], "Zr109": [9.77, 5.38, 10.95], "Nb110": [10.49, 2.47, 1.46]}}, "gap_in_hse06_ev": 5.45, "gap_in_r2scan_ev": 4.21, "levels": [{"charges": "+1/0", "above_valence_edge_in_hse06_ev": 3.58, "below_conduction_edge_in_hse06_ev": 1.86, "above_valence_edge_in_r2scan_ev": 2.82}, {"charges": "0/−1", "above_valence_edge_in_hse06_ev": 4.48, "below_conduction_edge_in_hse06_ev": 0.97, "above_valence_edge_in_r2scan_ev": 3.67}], "vertical_levels": [{"from_charge": "+1", "to_charge": "0", "above_valence_edge_in_hse06_ev": 4.74, "below_conduction_edge_in_hse06_ev": 0.7}, {"from_charge": "0", "to_charge": "+1", "above_valence_edge_in_hse06_ev": 2.43, "below_conduction_edge_in_hse06_ev": 3.02}, {"from_charge": "0", "to_charge": "−1", "above_valence_edge_in_hse06_ev": 5.36, "below_conduction_edge_in_hse06_ev": 0.09}, {"from_charge": "−1", "to_charge": "0", "above_valence_edge_in_hse06_ev": 3.54, "below_conduction_edge_in_hse06_ev": 1.91}], "u_by_charge_in_hse06_ev": {"0": 0.9}, "states_in_hse06": [{"charge": "+1", "unpaired_electrons": 0, "lowest_of_the_charges_tried_at_fermi_levels": "below 3.58 eV", "formation_energy_in_r2scan_ev": 0.02, "correction_included_in_hse06_ev": 0.11, "bonds_of_the_added_Nb": "O at 1.86, O at 1.94, O at 1.95, O at 2.00, O at 2.06, O at 2.12 Å", "unpaired_electrons_tried_in_either_method": [0], "starts": {"HSE06": 1, "r²SCAN": 6}, "largest_force_ev_per_angstrom": 0.007, "relaxed_positions_of_atoms_that_moved_over_0.15_angstrom": {"O35": [9.41, 3.88, 2.13], "O42": [9.06, 10.43, 1.05], "O61": [11.19, 0.95, 2.11], "O70": [3.81, 2.38, 10.14], "O71": [9.0, 2.78, 10.53], "O79": [8.46, 4.08, 4.57], "Zr108": [2.25, 5.0, 1.85], "Zr109": [9.82, 5.53, 10.97], "Nb110": [10.65, 2.63, 1.3]}}, {"charge": "0", "unpaired_electrons": 1, "carriers": "on or beside the defect", "lowest_of_the_charges_tried_at_fermi_levels": "above 3.58 eV and below 4.48 eV", "formation_energy_in_r2scan_ev": 2.84, "bonds_of_the_added_Nb": "O at 1.97, O at 2.00, O at 2.06, O at 2.06, O at 2.12, O at 2.16 Å", "atoms_with_most_spin": [{"atom": "Nb110", "spin": 0.73}], "unpaired_electrons_tried_in_either_method": [1], "starts": {"HSE06": 1, "r²SCAN": 9}, "largest_force_ev_per_angstrom": 0.024}, {"charge": "−1", "unpaired_electrons": 2, "carriers": "on or beside the defect", "lowest_of_the_charges_tried_at_fermi_levels": "above 4.48 eV", "formation_energy_in_r2scan_ev": 6.51, "correction_included_in_hse06_ev": 0.12, "bonds_of_the_added_Nb": "O at 2.06, O at 2.06, O at 2.09, O at 2.11, O at 2.17, O at 2.20 Å", "atoms_with_most_spin": [{"atom": "Nb110", "spin": 1.39}], "other_minima": [{"uncorrected_energy_over_this_in_hse06_ev": 0.36, "unpaired_electrons": 0}], "unpaired_electrons_tried_in_either_method": [0, 2], "starts": {"HSE06": 2, "r²SCAN": 10}, "largest_force_ev_per_angstrom": 0.028, "relaxed_positions_of_atoms_that_moved_over_0.15_angstrom": {"O42": [9.08, 10.33, 1.08]}}]}